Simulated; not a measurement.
{"step": "cyclo[C(CH)CH(O)CHCCCH]* → CHCCHCCCHCHO*", "face": "Ru(10-11)", "about": "Part of a network of reactions for the thermal atomic layer deposition of Ru on itself. The slab was cut from the crystal at rev-vdW-DF2's lattice (a = 2.711, c = 4.276 Å), and is 6.5 Å thick, with its lowest 50% of atoms held. In rev-vdW-DF2 its surface energy is 10% above that of the lowest face that was tried, (0001). In rev-vdW-DF2's tests of this slab with Cl, CO and an adatom, a finer k-mesh than the energies' moved an energy of adsorption by up to 0.02 eV (1.0%), a wider cell (where the site was the same) by 0.008 eV (0.4%), and more held layers by 0.09 eV (4.8%), where the percentages are of those energies' mean size.", "method": "Plane-wave PAW DFT in our DFT code. rev-vdW-DF2 made the structures and vibrations, from starts that learned potentials proposed, and r²SCAN+rVV10, optB88-vdW and RPBE are single points on those structures. optB88-vdW is close kin to rev-vdW-DF2, so their agreement shows little, and RPBE has no dispersion, so it binds large fragments too weakly. A star marks what is adsorbed. Each fragment is alone in its cell on a clean face, where a film that grows is crowded and rough. Energies are electronic, with no zero-point energy unless they say so. The slab is Ru56, with its lowest 28 atoms held, in a cell of 0.93 nm² by 22.5 Å, with a dipole correction. Its k-mesh is 2×2 shifted for structures and 3×3 for energies, which are extrapolated from a Gaussian smearing of 0.2 eV. Each energy had a search for lower electronic states. rev-vdW-DF2's also tested for a magnet, and the other methods have spin only where it found one. Wavenumbers are with the slab held still, so by the reduced mass the stretch of a bond to one of its atoms is too low, by up to about half where that atom is much the lighter. Reactants and products are each at their lowest found, and apart, from runs that aren't among those timed here. Atoms count as bonded within 1.22 times the sum of their covalent radii plus 0.1 Å, and hollows of different stacking aren't told apart.", "search": "The learned potential PET-MAD began 18 scans and 40 guesses with the bonds half made, and refined the lowest, which it also tried at 24 other places. Another learned potential climbed from 32 copies of the lowest tops. DFT tried 1 of the lowest paths, and a lower one may exist. Moves between sites and conformers are taken to be faster than the step. One calculator jumped between all these structures, which is the likely cause of any warning on its trajectory's energy.", "known_errors": ["Against 15 barriers of small molecules on Ru, Rh, Ir and NiAl, derived from measurements (three are those of functionals that match molecular beams, one of them RPBE), the mean absolute error was 0.41 eV (46% of the mean size) in rev-vdW-DF2, 0.50 (55%) in r²SCAN+rVV10, 0.35 (39%) in optB88-vdW and 0.16 (18%) in RPBE. On average rev-vdW-DF2 put the 7 from the gas 0.56 eV (77%) too low, the 5 splittings on the surface 0.29 eV (31%) too low and the 3 recombinations 0.28 eV (22%) too high. In rev-vdW-DF2, 29 differences between them of over 0.2 eV (0.87 on average) were 58% off, and 86% had the right sign. So rev-vdW-DF2 missed our pass mark (0.2 eV and 25%, with differences under 50% off and 85% right in sign). RPBE met it. Trends between faces are barely tested. No measured case had a halogen, a precursor or a large ligand, or was on Mo or a silicide.", "A random 162 steps were searched again on PET-MAD alone, about three times as hard and from another seed. In rev-vdW-DF2 its top was over 0.1 eV lower (about 14% of a typical barrier) in 24, and that much higher in 11. Only 10 of the lower ones were converged saddles that lead to the products, and those were at most 0.5 eV lower.", "As a test of the program alone, VASP made r²SCAN+rVV10 single points on the same structures for 1099 steps of smaller fragments without spin. Its barriers differed from our DFT code's by a mean 0.004 eV (0.6% of their mean size), and by at most 0.03."], "outcome": "The top is a saddle that was converged on DFT's forces, with a negative curvature along its mode. DFT relaxations from its two sides gave the structures before and after it. Those could stop at 0.05 eV/Å, so either may be a shelf and no true minimum.", "top_above_the_reactants_eV": {"rev-vdW-DF2": 1.0, "r²SCAN+rVV10": 1.0, "optB88-vdW": 1.03, "RPBE": 0.98, "range": "0.05 eV, 5% of their mean size (0.03 eV without RPBE)"}, "reaction_energy_eV": {"rev-vdW-DF2": -0.56, "r²SCAN+rVV10": -0.68, "optB88-vdW": -0.51, "RPBE": -0.74, "range": "0.23 eV, 37% of their mean size (0.17 eV without RPBE)", "signs": "agree"}, "rates": {"about": "By transition-state theory, at kT/h over the highest in free energy of the top and the two sides, with no tunnelling, diffusion or count of equivalent paths. Where two fragments meet, a constant is per site, and is to be multiplied by both coverages. The adsorbate's atoms vibrate harmonically on a rigid slab, with imaginary modes and those under 50 cm⁻¹ raised to that, which understates the entropy of what is loosely bound.", "°C": [200, 300, 400], "forward": {"rev-vdW-DF2_zero_point_change_to_the_top_eV": -0.1, "rev-vdW-DF2_prefactor_over_the_top_at_300_°C_per_s": "2.7e+13", "log10_rate_constant_per_s": {"rev-vdW-DF2": [3.8, 5.5, 6.8], "r²SCAN+rVV10": [3.8, 5.5, 6.8], "optB88-vdW": [3.4, 5.2, 6.5], "RPBE": [4.0, 5.7, 7.0], "range": [0.6, 0.5, 0.5], "range_without_RPBE": [0.4, 0.3, 0.3]}}, "backward": {"rev-vdW-DF2_zero_point_change_to_the_top_eV": -0.01, "rev-vdW-DF2_prefactor_over_the_top_at_300_°C_per_s": "1.1e+12", "log10_rate_constant_per_s": {"rev-vdW-DF2": [-4.5, -1.6, 0.4], "r²SCAN+rVV10": [-5.8, -2.7, -0.5], "optB88-vdW": [-4.3, -1.5, 0.5], "RPBE": [-6.1, -2.9, -0.7], "range": [1.8, 1.4, 1.2], "range_without_RPBE": [1.5, 1.2, 1.0]}}}, "in_rev-vdW-DF2": {"apart": {"cyclo[C(CH)CH(O)CHCCCH]*": "C to 2 Ru (×3); C to 1 Ru (×3); O to 2 Ru", "CHCCHCCCHCHO*": "C to 3 Ru (×3); C to 1 Ru (×3); C to 2 Ru; O to 1 Ru"}, "along_the_path": {"before": {"eV_against_the_top_on_the_structures_mesh": -1.01, "parting_C3–C10_Å": 1.54, "bonded": "C to 2 Ru (×3); C to 1 Ru (×3); O to 2 Ru"}, "top": {"eV_against_the_top_on_the_structures_mesh": 0.0, "parting_C3–C10_Å": 2.02, "bonded": "C to 2 Ru (×4); C to 1 Ru (×3); O to 2 Ru"}, "after": {"eV_against_the_top_on_the_structures_mesh": -0.38, "parting_C3–C10_Å": 2.54, "bonded": "C to 2 Ru (×3); C to 3 Ru; C to 1 Ru (×3); O to 2 Ru"}}, "at_the_top": {"bonds_to_the_slab_Å": {"C1–Ru(s)": [2.02, 2.2], "C3–Ru(s)": [2.15, 2.27], "C4–Ru(s)": [2.15], "C6–Ru(s)": [2.06, 2.18], "C7–Ru(s)": [2.06, 2.17], "C8–Ru(s)": [2.15], "C10–Ru(s)": [2.47], "O12–Ru(s)": [2.17, 2.22]}, "own_bonds_Å": {"C1–C3": 1.41, "C3–C4": 1.44, "C4–C6": 1.45, "C6–C7": 1.43, "C7–C8": 1.44, "C8–C10": 1.49, "C10–O12": 1.36}, "bader_charge_e": -1.46, "bader_charges_e": {"C1": -0.3, "C3": -0.28, "C4": -0.07, "C6": -0.26, "C7": -0.26, "C8": -0.12, "C10": 0.55, "O12": -1.01}, "work_function_eV": {"clean": 5.2, "with_it": 4.5}, "d_band_centre_of_the_bonded_atoms_when_clean_eV": -1.38, "largest_move_of_a_slab_atom_Å": 0.22, "wavenumbers_cm-1": "432i 168 185 215 272 319 353 366 405 412 450 455 537 557 570 593 665 742 783 795 854 910 965 986 1010 1098 1118 1221 1243 1266 1328 1353 2918 2975 3047 3056", "structure_Å": "C1 0.00 0.00 1.66; H2 0.75 -0.04 2.45; C3 -1.29 -0.57 1.70; C4 -2.63 -0.11 1.92; H5 -2.80 0.86 2.40; C6 -3.71 -0.94 1.41; C7 -3.65 -2.36 1.39; C8 -2.51 -3.14 1.82; H9 -2.65 -4.17 2.18; C10 -1.22 -2.52 2.25; H11 -1.11 -2.15 3.29; O12 -0.09 -3.14 1.83; Ru(s) -0.18 1.22 0.06; Ru(s) -0.17 -1.64 0.20; Ru(s) -2.45 -0.21 -0.22; Ru(s) -5.13 -0.22 0.10; Ru(s) -2.47 -3.01 -0.32; Ru(s) -5.13 -3.00 0.11; Ru(s) -0.21 -4.37 0.04"}}, "run_times": ["a search for a fragment's poses with the learned potential PET-MAD (68 atoms): 793 s on 16 vCPUs (Intel Xeon).", "a search for a step's saddles with the learned potential PET-MAD (68 atoms): 1,045 s on 16 vCPUs (Intel Xeon).", "rev-vdW-DF2 search for a saddle and its ends in our DFT code, with the learned potential PET-MAD choosing the steps (68 atoms): 265 s on 16 vCPUs (AMD EPYC).", "rev-vdW-DF2 relaxation of a slab in our DFT code (56 atoms): 27 s on 16 vCPUs (AMD EPYC).", "rev-vdW-DF2 single point on a slab in our DFT code, with a search for lower electronic states, 3 runs (56 to 68 atoms): 19 to 643 s each on 16 vCPUs (AMD EPYC, Intel Xeon).", "r²SCAN+rVV10 single point on a slab in our DFT code, with a search for lower electronic states, 2 runs (56 to 68 atoms): 134 to 394 s each on 16 vCPUs (AMD EPYC, Intel Xeon).", "optB88-vdW single point on a slab in our DFT code, with a search for lower electronic states, 2 runs (56 to 68 atoms): 45 to 83 s each on 16 vCPUs (AMD EPYC, Intel Xeon).", "RPBE single point on a slab in our DFT code, with a search for lower electronic states, 2 runs (56 to 68 atoms): 33 to 65 s each on 16 vCPUs (AMD EPYC, Intel Xeon).", "searches for saddles and their ends with a learned potential, and not DFT (68 atoms): 17 s on one shared H100.", "rev-vdW-DF2 force constants of an adsorbate by finite differences in our DFT code, 2 runs (68 atoms): 373 to 625 s each on 16 vCPUs (AMD EPYC, Intel Xeon)."]}